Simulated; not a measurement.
{"formula": "Ti8CoNi3", "space_group": "P4/mmm", "property": "magnetocrystalline anisotropy and orbital moments", "method": {"name": "r²SCAN with spin–orbit coupling, in the projected form, by second variation, summed by tetrahedra", "program": "dft", "known_error": "On 20 ferromagnetic metals in our tests, given their measured structures and orders, it had the measured easy direction for 16 and the anisotropy constant within a factor of two for 10, but another order can reverse its sign. r²SCAN has no unique form for spins that can tilt. On 60 random magnets with small cells, in the DFT code but with smearing, older PAW data and coarser k-meshes, the spin–orbit part in its multicollinear form, which we trust less, differed from the projected form's by a median of 21%, and had the other sign for 6. In the projected form, second variation came within 10% of self-consistent runs for 56 of the 58 of those that had both."}, "notes": ["The anisotropy is for 0 K, and includes the dipolar energy. We haven't tested the orbital moments against measurements.", "An element's sites are numbered as they come in the structure.", "The remaining notes are on the crystal's structure and ground state.", "r²SCAN puts the magnetic metals Cr, Fe and Co too low in energy beside many of their compounds, so one that has been made can seem unstable, most of all where that element is among its competing phases.", "r²SCAN can give a metal moments that are too large, or that the real one lacks, and can choose the wrong order."], "caution": "The crystal's structure or ground state is in some doubt; see the notes after the results.", "structure": {"cell": {"a": 2.994, "c": 19.311}, "sites": [["Ti", "2g", 0, 0, 0.171], ["Ti", "2g", 0, 0, 0.3283], ["Ti", "2h", 0.5, 0.5, 0.0773], ["Ti", "2h", 0.5, 0.5, 0.4213], ["Co", "1a", 0, 0, 0], ["Ni", "1b", 0, 0, 0.5], ["Ni", "2h", 0.5, 0.5, 0.2497]], "relaxed_in": "r²SCAN", "starting_structure": "a guess, made by putting other elements into another crystal's structure, and relaxing or resizing it with learned potentials"}, "values": {"anisotropy_constant_MJ_per_m3": -0.025, "anisotropy_energy_meV_per_magnetic_atom": -0.027, "easy_plane_at_right_angles_to": "c", "direction_is_clear_of_the_k_point_error": true, "orbital_moments_μB": {"spins along c": {"Ti3": -0.006, "Co": 0.04, "Ni2": 0.002}, "spins along a": {"Ti3": -0.006, "Co": 0.041, "Ni2": 0.003}}}, "ground_state": {"method": "r²SCAN", "program": "dft", "energy_above_hull_meV_per_atom": 4, "magnetic_order": "antiferromagnetic", "kind_of_order_is_decided_in_this_method": false}, "notes_on_the_results": {"notes": ["In the calculated order, spins are parallel out to 19.17 Å, and opposed in all of the Co–Co pairs at 19.31 Å and in all at 19.54 Å. The real crystal's pattern can be another.", "Spin–orbit coupling is added to the collinear state by second variation. In r²SCAN the spin moments within atomic spheres are Ti3 ±0.16, Co ±1.25, Ni2 ±0.04 μB.", "The spins lie in the plane at right angles to c. Along c they cost 0.0267 meV per magnetic atom more, so K = −0.0247 MJ/m³.", "In meV per magnetic atom, the energy along a less that along c is made of −0.0179 from spin–orbit coupling in second variation with smearing, +0.0000 from removing the smearing and −0.0087 from the dipolar fields between the atoms (without a sample's shape). Half the change in each element's spin–orbit energy is Ti −0.0038, Co −0.0119, Ni −0.0023. That splits what two elements cause together equally between them, and would add up to the first part if second order were exact.", "Orbital moments are means over a site's atoms, projected on orthogonalised (Löwdin) atomic orbitals, in second variation, and positive where parallel to the atom's spin.", "The dipolar part is summed over the spin density of the run without spin–orbit coupling. It leaves out each atom's field on itself, taking an atom to be all the points that lie nearest to it. With touching spheres as the atoms, it would be −0.0078 meV per magnetic atom, in place of −0.0087.", "In its projected form, r²SCAN sees the spin density only along the direction that is being tested, so a tilt of the spins away from that direction has no exchange field.", "The finest k-mesh has 1,352 points. The directions' energies are summed on it by tetrahedra, which have no smearing but converge more slowly with the k-mesh. The density, the spin and orbital moments and the elements' shares have a Gaussian smearing of 0.1 eV. The PAW data and the cutoff, of 561 eV, are the defaults of the DFT code.", "The remaining notes are on the crystal's structure and ground state.", "The magnetic order is undecided, since the lowest states are too close to rank with confidence."]}, "run_times": {"this_property": ["r²SCAN single point (24 atoms, 169 k-points, spin-polarised): 1.9 min on 8 vCPUs (Intel Xeon).", "NumPy and SciPy, dipolar sum over the spin density: 24 s on 8 vCPUs (Intel Xeon).", "r²SCAN single point with force-theorem magnetic anisotropy, continued from the converged state, 2 runs (24 atoms, 169 k-points, spin-polarised): 4.8 min and 20 min (1,352-point k-mesh for the non-self-consistent bands) on 8 vCPUs (Intel Xeon).", "Together these used 3.6 vCPU-hours."]}}